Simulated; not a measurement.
{"property": "migration barrier of a dopant or an impurity", "host": "SrTiO3", "host_structure": "tetragonal", "guest": "As", "defect": "interstitial As", "charge": 3, "unpaired_electrons": 0, "choice_of_charge": "A rough first look in r²SCAN tried the charges +5, +3, +1 and −1. This one was taken as the lowest of those over part of the gap. It needn't be the stable one at a given Fermi level.", "definition": "The highest point of the lowest path that was found on which the guest can travel without end in at least one direction, counted from the defect's lowest form (a form is a relaxed local minimum), at a fixed charge and spin. As for diffusion in equilibrium, the path needn't pass through that form, though a guest that starts there has to get out of it first. The guest may take a host atom's site while that atom stays beside it (within 3.3 Å for the lowest form, unless the path has a lower one, and about 4.7 Å on the way, or 0.3 Å more in the larger cell). It leaves out the energy to form the defect, and any trapping at others.", "method": "Plane-wave PAW DFT in our DFT code, on the host's r²SCAN lattice, with the supercell fixed and all atoms free. Forms were relaxed from many starts and joined by climbing-image elastic bands, in r²SCAN at 420 eV, in 80 sites with one mean-value k-point. The search then went on from its low forms and hops in 270 sites with one mean-value k-point. In all it took 253 relaxations and 262 bands in r²SCAN. r²SCAN's barrier is from single points on the deciding structures, at 520 eV with 2×2×2 k-points. HSE06's adds to each of those the change from r²SCAN to HSE06 in the 80-site cell, where both relaxed the forms and the bands. HSE06 had no search of its own. The barrier has no spin polarisation. Single points at 420 eV, with the searches' k-points, then tested the lowest form and the highest saddle against r²SCAN's triplet and, if that lay under 2.5 eV above, against a start with opposite spins. Warnings about magnetism can come from those. A charged cell has a uniform background, and no correction, which would nearly cancel in a barrier. There is no zero-point, thermal, spin–orbit or added dispersion term.", "known_errors": "Against measured barriers of interstitials, r²SCAN missed 13 in covalent semiconductors, mostly silicon, by 0.11 eV on average (at worst 0.75 too low); 5 of H, Li and He in TiO₂, SnO₂ and In₂O₃ by 0.42 eV on average (at worst 1.15 too low); and 10 loosely measured ones, most in nitrides, by 0.43 eV on average (at worst 1.15 too low). HSE06 did about as well. None was of a halogen or in HfO₂, ZrO₂ or Al₂O₃, and a measured barrier can include trapping or be along a harder direction. The search can miss a lower form or path. A second one, with other random starts and twice the effort, moved 3 of 97 barriers by over 0.1 eV. VASP, on the same structures, came within 0.02 eV of 18 r²SCAN barriers of closed-shell defects in hosts with a gap, on average, and 0.11 at worst.", "doubts": ["Some of these results are doubtful; see the notes after them."], "migration_barrier_eV": {"r2SCAN": 1.81, "HSE06": 2.0}, "r2SCAN_barrier_is_for_travel": "in all three dimensions, to within about 0.05 eV", "directions": {"about": "These are r²SCAN's as relaxed, and those by extent count from form A. Directions and planes are in the conventional cell, and stand for their equivalents, which together may span more dimensions than one path does. All but the lowest had a lighter search, and so are upper bounds.", "r2SCAN_barriers_by_extent_of_travel_eV": {"along [0 0 1]": 1.81, "in all three dimensions": 1.83}}, "path": {"about": "Structures and energies here are r²SCAN's as relaxed, before the final single points, and energies count from form A. A letter stands for all of a form's copies by symmetry, and a hop may be taken either way. Up to five of the lowest forms are listed, with those on the path. Other atoms than those named may lie well off their sites.", "forms": {"A": {"r2SCAN_energy_eV": 0.0, "is": "As between the sites. Nearest to the guest are 3 O at 1.80 Å."}, "B": {"r2SCAN_energy_eV": 0.0, "is": "As between the sites. Nearest to the guest are 3 O at 1.80 Å."}, "C": {"r2SCAN_energy_eV": 0.01, "is": "As between the sites. Nearest to the guest are 4 O at 1.84 to 1.95 Å."}, "D": {"r2SCAN_energy_eV": 0.06, "is": "As between the sites. Nearest to the guest are 3 O at 1.79 to 1.80 Å."}, "E": {"r2SCAN_energy_eV": 0.07, "is": "As between the sites. Nearest to the guest are 3 O at 1.80 Å."}, "F": {"r2SCAN_energy_eV": 0.09, "is": "As between the sites. Nearest to the guest are 3 O at 1.76 to 1.83 Å."}, "G": {"r2SCAN_energy_eV": 0.12, "is": "As between the sites. Nearest to the guest are 3 O at 1.76 to 1.83 Å."}, "H": {"r2SCAN_energy_eV": 0.12, "is": "As between the sites. Nearest to the guest are 3 O at 1.79 to 1.80 Å."}}, "hops": [{"hop": 1, "between": ["F", "H"], "largest_moves": "As by 0.6 Å and O by 0.5 Å", "r2SCAN_energies_along_it_eV": [0.1, 0.09, 0.27, 0.01, 0.13]}, {"hop": 2, "between": ["F", "G"], "largest_moves": "As by 1.2 Å and Sr by 1.1 Å", "r2SCAN_energies_along_it_eV": [0.08, 0.16, 0.38, 0.43, 0.34, 0.2, 0.12]}, {"hop": 3, "between": ["D", "G"], "largest_moves": "As by 0.6 Å and O by 0.6 Å", "r2SCAN_energies_along_it_eV": [0.06, 0.34, 0.16, 0.13, 0.12]}, {"hop": 4, "between": ["E", "D"], "largest_moves": "O by 0.7 Å, O by 0.7 Å, O by 0.6 Å, O by 0.6 Å and As by 0.5 Å", "r2SCAN_energies_along_it_eV": [0.07, 0.08, 0.08, 0.1, 0.06]}, {"hop": 5, "between": ["E", "C"], "largest_moves": "As by 2.0 Å and Sr by 1.3 Å", "r2SCAN_energies_along_it_eV": [0.07, 0.18, 0.17, 0.4, 0.39, 0.12, 0.08, 0.02, 0.02]}, {"hop": 6, "between": ["C", "A"], "largest_moves": "As by 0.8 Å, O by 0.8 Å, O by 0.8 Å, O by 0.7 Å and O by 0.7 Å", "r2SCAN_energies_along_it_eV": [0.01, 0.12, 1.81, 0.29, 0.2, 0.01], "is_the_highest": true}], "a_sequence_of_hops_that_repeats": [1, 2, 3, 4, 5, 6], "at_the_highest_saddle": "Nearest to the guest are 4 O at 1.85 to 2.04 Å."}, "other_spins_with_energies_over_this_lowest_form": [{"unpaired_electrons": 2, "lowest_form_eV": {"r2SCAN_in_the_smaller_cell": 1.6}, "top_of_its_path_eV": {"r2SCAN_in_the_smaller_cell": 2.42}}], "r2SCAN_as_relaxed_by_sites_in_the_supercell_eV": {"80": 1.68, "270": 1.81, "80, for the larger cell's form and saddle": 1.68}, "structures": {"about": "The cells are the host's r²SCAN ones. The atoms are those within 4.5 Å of the guest, in Å from it, as r²SCAN relaxed them. The saddle needn't lie beside the lowest form.", "space_group": "I4/mcm (140)", "conventional_cell_ang": [[5.518, 0.0, 0.0], [0.0, 5.518, 0.0], [0.0, 0.0, 7.827]], "supercell_ang": [[-16.554, 0.0, 0.0], [0.0, 16.554, 0.0], [8.277, -8.277, -11.741]], "lowest_form": ["As 0.00 0.00 0.00", "O 1.33 -0.87 -0.83", "O -1.20 -1.20 -0.59", "O -0.87 1.33 -0.83", "O 1.77 1.78 -0.46", "Sr 0.31 0.31 2.53", "O 0.30 -2.27 1.49", "O -2.27 0.30 1.49", "Ti 0.28 -2.74 -0.37", "Ti -2.74 0.28 -0.37", "Sr 0.32 0.32 -2.82", "Ti 3.08 0.33 -0.32", "Ti 0.32 3.08 -0.32", "O 2.84 0.19 1.55", "O 0.19 2.84 1.55", "O -2.74 0.24 -2.39", "O 0.24 -2.74 -2.39", "Sr -2.49 -2.49 1.61", "O 0.35 3.12 -2.42", "O 3.12 0.36 -2.42", "O -1.14 -1.14 3.72", "O 1.81 -3.71 -0.32", "O -4.01 -0.99 -0.28", "O -0.99 -4.01 -0.28", "O -3.72 1.81 -0.32", "Sr 3.01 -2.49 1.68", "Sr -2.49 3.01 1.68", "O 1.72 -1.18 3.74", "O -1.18 1.72 3.74", "Sr -2.53 -2.52 -2.39", "O 4.17 -1.26 -0.40", "O -1.26 4.17 -0.40", "O 1.71 1.71 3.74", "Ti 0.25 -2.58 3.63", "Ti -2.59 0.25 3.63"], "highest_saddle": ["As 0.00 0.00 0.00", "O -1.29 -1.33 -0.07", "O -1.30 1.38 -0.11", "O 1.42 -1.33 0.14", "O 1.47 1.42 0.07", "Sr 0.10 0.06 2.64", "Sr 0.16 0.04 -2.66", "Ti -2.89 0.05 -0.06", "Ti 0.12 -2.91 -0.07", "Ti 0.11 2.95 -0.06", "Ti 2.98 0.05 -0.08", "O -2.52 0.05 1.98", "O 0.21 -2.69 -1.94", "O 2.71 0.00 -1.96", "O -0.01 2.72 1.99", "O -0.03 -2.73 1.98", "O -2.82 0.01 -1.93", "O 0.20 2.81 -1.95", "O 2.92 0.07 1.99", "Sr -2.68 -2.73 1.95", "O -4.07 -1.34 0.15", "O -4.06 1.43 0.11", "O -1.28 -4.12 -0.09", "Sr -2.67 -2.73 -2.04", "Sr -2.67 2.81 1.94", "O -1.32 4.14 -0.03", "O -1.32 -1.37 -3.92", "O -1.34 1.44 -3.90", "O 1.48 -4.11 0.09", "Sr -2.66 2.81 -2.04", "Sr 2.86 -2.71 1.95", "O 4.18 -1.38 -0.04", "O 1.51 -1.40 3.93", "O 1.44 4.20 0.12", "Sr 2.85 2.80 1.94", "Sr 2.87 -2.73 -2.04", "O 4.24 1.38 -0.10", "O -1.28 -1.36 4.07", "Sr 2.86 2.80 -2.03"]}, "notes_on_the_results": {"doubts": ["At the highest saddle the closed shell isn't the lowest electronic state. With opposite spins free to part, and no net moment, a single point is lower in r²SCAN by 0.13 eV; in HSE06, on r²SCAN's structure in the smaller cell, by 0.13 eV; in HSE06, at its own highest saddle in the smaller cell, by 0.14 eV. The barrier as calculated is the closed shell's, and so may be too high, though another hop, which wasn't tested, could limit its fall."]}, "warnings_in_any_run_including_those_set_aside": {"cutoff_below_recommended": "The cutoff of 420 eV is below the recommended 500 eV.", "neb_end_point": "The last end point is at least 0.047 eV higher than another geometry on the same side of the energy maximum, so the barrier from this end point is underestimated.", "barrier_in_doubt": "The path is highest at an end point, so it has no barrier, to the accuracy of force_tolerance.", "lost_moment": "An atom or the cell lost its initial magnetic moment.", "changed_spin": "The magnetic moment of an atom or the cell changed by 0.1 Bohr magnetons between two SCF runs.", "changed_orbitals": "An atom's p, d or f electrons moved to other orbitals or atoms between two SCF runs.", "neb_electronic_states": "The barrier may be based on energies from two different electronic states.", "changed_order": "The magnetic order differs from the initial order or from that of an earlier SCF run."}, "run_times": ["a first look at one charge, with several r²SCAN relaxations side by side, in our DFT code (81 atoms): 179 s on 16 vCPUs (AMD EPYC).", "a stretch of the search, which is many r²SCAN relaxations and elastic bands, in our DFT code, 19 runs (81 to 271 atoms): 1,665 to 7,929 s each on 16 vCPUs (AMD EPYC).", "r²SCAN single point, in our DFT code, 6 runs (81 atoms): 8 to 20 s each on 16 vCPUs (AMD EPYC).", "r²SCAN single point, at the higher cutoff and on the finer mesh, in our DFT code, 5 runs (271 atoms): 347 to 478 s each on 16 vCPUs (AMD EPYC, Intel Xeon).", "relaxations in r²SCAN and then in HSE06, in our DFT code, 3 runs (81 atoms): 76 to 88 s each on 16 vCPUs (AMD EPYC).", "elastic bands in r²SCAN and then in HSE06, with their ends' relaxations, in our DFT code, 2 runs (81 atoms): 560 to 598 s each on 16 vCPUs (AMD EPYC).", "HSE06 single point, in our DFT code (81 atoms): 57 s on 16 vCPUs (AMD EPYC).", "r²SCAN single points that test a closed shell against spin-polarised states, in our DFT code (271 atoms): 674 s on 16 vCPUs (AMD EPYC).", "r²SCAN and HSE06 single points that test a closed shell against spin-polarised states, in our DFT code, 2 runs (81 atoms): 225 to 238 s each on 16 vCPUs (AMD EPYC)."]}